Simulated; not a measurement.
{"formula": "CsLu7S11", "space_group": "Cmce", "property": "the gap and the moments in a hybrid functional", "method": {"name": "a hybrid functional, starting from the crystal as relaxed in r²SCAN+rVV10", "program": "dft", "settings": {"hybrid": "r2SCAN0"}, "run_in": "r²SCAN0", "as_run": ["The DFT code calculated the crystal as relaxed in r²SCAN+rVV10, with no atom moved, in r²SCAN0, which has 25% exact exchange at every range, with the rest of exchange and correlation from r²SCAN."], "in_general": "Bands and any moments are made self-consistent in the hybrid from the ground state's magnetic order, with atoms held and without spin–orbit coupling. The less a crystal screens, the more exact exchange it needs. In our tests against 125 nonmagnetic solids' measured gaps, HSE06 was mostly nearer where PBE0 gave under 5 eV, which averaged 0.5 too wide. PBE0 was nearer above. Beyond 6.5 eV both fell short. The DFT code gives the levels and the moments, and our own scripts find the band edges among them."}, "notes": ["The DFT code calculated the crystal as relaxed in r²SCAN+rVV10, with no atom moved, in r²SCAN0, which has 25% exact exchange at every range, with the rest of exchange and correlation from r²SCAN."], "values": {"band_gap_by_r²SCAN0_in_eV": 3.72}, "structure": {"cell": {"a": 15.157, "b": 13.294, "c": 18.701}, "sites": [["Cs", "8f", 0, 0.0884, 0.0921], ["Lu", "8c", 0.25, 0.25, 0], ["Lu", "8d", 0.3764, 0, 0], ["Lu", "8f", 0, 0.0964, 0.6755], ["Lu", "16g", 0.127, 0.1742, 0.3269], ["Lu", "16g", 0.2434, 0.0797, 0.8409], ["S", "8e", 0.25, 0.2628, 0.25], ["S", "8f", 0, 0.0742, 0.4097], ["S", "8f", 0, 0.2377, 0.2464], ["S", "16g", 0.1263, 0.1612, 0.5824], ["S", "16g", 0.1277, 0.1727, 0.9166], ["S", "16g", 0.1294, 0.002, 0.7453], ["S", "16g", 0.2447, 0.0861, 0.4175]], "relaxed_in": "r²SCAN+rVV10", "starting_structure": "a measured one from the Crystallography Open Database"}, "notes_on_the_results": {"notes": ["Band gap (r²SCAN0): 3.72 eV, indirect, from Γ to the zone-boundary point k = (1, 0, 0). The least direct gap is 3.81 eV, at the zone-boundary point k = (1, 0, 0). r²SCAN+rVV10's own gap is 2.16 eV, and its least direct gap is 2.25 eV. Here k is in the reciprocal axes of the conventional cell."]}, "run_times": {"this_calculation": ["r²SCAN0 single point (76 atoms, 4 k-points): 71 s on 32 vCPUs (AMD EPYC)."]}}